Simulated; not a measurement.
{"formula": "K3Pm2SmO6", "space_group": "C2/m", "property": "effective masses", "method": {"name": "r²SCAN without spin–orbit coupling or phonons, as the bare bands' conductivity masses, averaged over each edge's carriers at 300 K", "program": "Our DFT code and BoltzTraP2 26.3.1", "known_error": "We have no test with 4f electrons in the core, and in our tests against HSE06 with spin–orbit coupling, r²SCAN's mean masses were 8% off for the electrons of 12 semiconductors and 13% off for the holes of nine, which were mostly too light."}, "notes": ["A carrier's mass is the harmonic mean over directions.", "The distance to the next band is the least at one k-point, among the states within 0.1 eV of the edge.", "Real 4f levels, which are left out, can lie within the gap, and then take the place of a band edge.", "Coordinates of k are in the reciprocal axes of the conventional cell.", "The remaining notes are on the crystal's structure and ground state.", "Pm and Sm are calculated as trivalent, with their 4f electrons held in the core, so those moments and levels are left out. Their PAW files are pslibrary's, regenerated with an added f projector that was set by agreement with VASP.", "Sm's empty 4f level may really lie below the conduction band, and narrow the gap.", "The gap in r²SCAN is usually too narrow, unless a real 4f level lies inside it."], "structure": {"cell": {"a": 6.2, "b": 10.738, "c": 6.564, "beta": 108.35}, "sites": [["K", "2a", 0, 0, 0], ["K", "4g", 0, 0.3337, 0], ["Pm", "4h", 0, 0.1667, 0.5], ["Sm", "2d", 0, 0.5, 0.5], ["O", "4i", 0.2325, 0, 0.6913], ["O", "8j", 0.2294, 0.3343, 0.6914]], "relaxed_in": "r²SCAN", "starting_structure": "a calculated one from the Alexandria database"}, "values": {"electron_mass_mₑ": 0.7, "electron_masses_by_direction_mₑ": {"at 7° from the normal to the ab plane": 0.69, "across that direction": 0.7}, "electron_density_of_states_mass_mₑ": 1.5, "effective_density_of_conduction_states_at_300_K_per_cm3": 4.8e+19, "conduction_bottom_at": "zone-boundary point k = (0, 1, 0)", "distance_to_the_next_conduction_band_eV": 0.71, "hole_mass_mₑ": 2.7, "hole_masses_by_direction_mₑ": {"along b": 2.0, "along a": 2.0, "normal to the ab plane": 7.4}, "hole_density_of_states_mass_mₑ": 5.1, "effective_density_of_valence_states_at_300_K_per_cm3": 2.9e+20, "valence_top_at": "Γ", "distance_to_the_next_valence_band_eV": 0.0}, "ground_state": {"method": "r²SCAN", "program": "our DFT code", "energy_above_hull_meV_per_atom": 0, "magnetic_order_without_4f_moments": "none"}, "notes_on_the_results": {"notes": ["Two bands meet at the valence top, to within 5 meV."]}, "run_times": {"this_property": ["Our DFT code, r²SCAN single point with band energies, 5 runs (12 atoms, 45 k-points): from 8 s (bands at 255 k-points) to 27 s (bands at 320 k-points) on 16 vCPUs (Intel Xeon), summing to 82 s.", "BoltzTraP2, band interpolation and Boltzmann transport (12 atoms, 8 bands, 590 irreducible k-points): 10 s on 4 vCPUs (AMD EPYC).", "Together these used 23 vCPU-minutes."]}}